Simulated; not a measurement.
{"material": "amorphous Ti₄₂Al₂₉Hf₂₉ oxide", "nominal_atomic_percent": {"Al": 10.16, "Hf": 10.16, "O": 64.97, "Ti": 14.71}, "how_its_cells_were_made": "The learned potential PET-MAD-S 1.6 cooled 6 melts of about 98 atoms (starting temperature 3700 to 4400 K) at 82 to 96 K/ps, with its pressure corrected to DFT's, to 45% of their starting temperature, and then to 300 K in a few ps. VASP, in r²SCAN+rVV10 without spin, then relaxed each glass's atoms and volume at 0 K. Springs kept the hot anions from pairing. So fast a quench leaves more disorder than a real glass has, and the composition may really crystallise or unmix.", "cell": "Number 6 of 6. One cell's values scatter about the glass's.", "atoms_in_the_cell": {"Al": 10, "Hf": 10, "O": 63, "Ti": 14}, "structure": {"method": "A learned potential's quench, last relaxed in r²SCAN+rVV10 by our DFT code.", "cubic_cell_side_angstrom": 10.422, "positions_angstrom": {"Al": [[4.94, 8.44, 9.5], [4.38, 0.06, 1.25], [9.46, 1.17, 8.52], [2.72, 5.64, 3.2], [7.95, 3.28, 1.31], [1.78, 1.57, 9.95], [6.54, 1.21, 9.87], [0.51, 3.71, 1.94], [9.36, 6.91, 8.79], [5.62, 9.53, 6.66]], "Hf": [[2.94, 7.82, 5.35], [2.46, 7.37, 0.44], [6.69, 6.18, 6.69], [3.86, 0.65, 4.91], [4.14, 4.15, 5.35], [7.5, 7.64, 1.4], [0.75, 5.93, 6.53], [10.32, 9.48, 0.52], [1.31, 9.31, 7.74], [3.7, 1.98, 7.83]], "O": [[3.99, 8.88, 0.61], [0.75, 7.8, 1.56], [9.07, 9.19, 4.9], [2.08, 5.08, 7.94], [7.87, 7.27, 7.89], [2.46, 0.51, 8.53], [7.39, 0.9, 4.28], [0.14, 7.58, 7.64], [4.8, 9.08, 5.08], [6.84, 7.35, 4.97], [3.85, 0.21, 2.92], [3.73, 7.06, 9.36], [4.53, 6.26, 6.11], [3.71, 7.21, 3.58], [8.83, 6.49, 0.2], [1.0, 5.79, 10.35], [0.21, 0.71, 9.87], [8.35, 3.41, 5.11], [2.84, 2.45, 5.95], [8.46, 1.7, 1.91], [9.34, 4.32, 1.62], [8.38, 1.82, 7.13], [2.42, 5.38, 5.03], [7.43, 4.38, 7.57], [1.07, 5.28, 2.58], [0.34, 3.88, 6.0], [6.09, 6.46, 2.32], [8.55, 9.42, 1.63], [1.44, 8.75, 9.73], [10.04, 1.4, 5.1], [5.31, 4.47, 0.18], [8.05, 0.44, 9.36], [7.33, 9.8, 6.89], [2.49, 7.31, 7.18], [6.03, 0.78, 1.19], [5.08, 2.33, 4.69], [6.36, 8.98, 2.69], [1.97, 0.83, 4.35], [5.44, 8.18, 7.72], [6.65, 3.72, 2.49], [0.74, 0.05, 2.08], [9.11, 8.63, 9.51], [2.99, 1.13, 0.79], [10.17, 2.83, 8.44], [2.48, 9.62, 6.07], [6.12, 4.61, 5.16], [10.1, 10.38, 7.32], [7.36, 2.97, 10.1], [9.92, 5.22, 8.17], [1.2, 2.73, 3.17], [9.14, 6.13, 5.74], [6.54, 7.96, 10.15], [3.42, 5.91, 1.49], [4.76, 0.61, 6.75], [3.96, 4.31, 3.27], [8.97, 6.93, 2.81], [5.34, 2.21, 8.98], [0.88, 7.43, 4.9], [5.62, 5.74, 8.43], [2.41, 2.96, 9.01], [5.72, 10.08, 9.24], [1.0, 3.02, 0.45], [4.44, 3.95, 7.42]], "Ti": [[5.59, 7.77, 3.78], [0.93, 4.18, 9.2], [9.02, 3.55, 6.93], [9.45, 7.45, 4.57], [6.82, 3.12, 4.3], [6.07, 3.97, 8.93], [8.65, 0.33, 5.75], [7.43, 9.07, 8.71], [2.04, 1.07, 2.52], [7.49, 0.34, 2.47], [3.78, 5.95, 7.86], [5.08, 4.95, 1.84], [1.01, 2.41, 5.03], [10.17, 6.2, 1.48]]}}, "density": {"method": "The volume that VASP's r²SCAN+rVV10 gave after the learned potential's quench.", "known_error": "It was 4% from the measured density (root mean square) in 45 oxide glasses and dense films.", "g_per_cm3": 5.48}, "thermal_conductivity": {"method": "Calculated by the harmonic theory of Allen and Feldman, in r²SCAN+rVV10 without spin, by our plane-wave PAW DFT code. That relaxed the cell's atoms again at its volume, to 0.003 eV/Å, and found its force constants by perturbation theory, at 500 eV and Γ. They were interpolated to 4×4×4 wavevectors, with the long-ranged forces of the Born charges. A mode's diffusivity sums its couplings to the others by the heat flux, and we gave that sum's delta function a Gaussian's standard deviation of 1.3 meV, which is four spacings of the lower half of the modes. The modes have Bose–Einstein statistics, and the structure is frozen at every temperature. Anharmonicity, the long free paths of sound waves, any electrons' heat and a film's interfaces are left out.", "known_error": "It usually reads low, and it failed its check on films. For about 55 bulk oxide glasses at room temperature, it gave a median 0.8 of the measured value, and 0.65 to 1.1 for eight in ten. About a quarter of those were measured as diffusivities, which we multiplied by our own heat capacities. For 19 oxide and nitride films the median was 0.8 too, but that range was 0.5 to 1.6, and it predicted the changes between one laboratory's films no better than assuming none. In–Zn and In–Ga–Zn oxides read 0.45 to 0.75, and no oxide of Hf or Zr could be checked. Other temperatures are nearly unchecked, and the cold values can be much lower still, as Si₃N₄'s was at 100 K.", "cautions": ["Some of these results are doubtful; see the notes after them."], "at_300_k_w_per_m_k": 1.03, "along_x_y_and_z_at_300_k_w_per_m_k": [1.07, 1.01, 1.01], "by_temperature_w_per_m_k": {"100 K": 0.429, "150 K": 0.647, "200 K": 0.816, "250 K": 0.94, "300 K": 1.03, "400 K": 1.14, "500 K": 1.21, "600 K": 1.25}, "notes_on_the_results": {"cautions": ["In this cell, some interpolated modes away from Γ are imaginary, and are left out.", "In this cell, halving or doubling the Gaussian changes the value at 100 K by 13%."]}}, "dielectric_response": {"method": "Perturbation theory in r²SCAN+rVV10 by our DFT code, on a shifted 2×2×2 mesh, with the ions' part from the harmonic modes at Γ. One soft mode can dominate that part in a cell.", "known_error": "These weren't themselves checked against measurements. In 356 oxide cells both constants were a median 2% above those of a method in VASP, whose static constant erred by about 25% against measured oxides. That one was 1.6 to 1.8 times too high for five of nine films with much La or Zr, and only 0.4 to 0.6 of the four highest measured constants, those of Nb₂O₅, SrTa₂O₆, LaLuO₃ and a bismuth borate.", "electronic_dielectric_constant": 4.41, "static_dielectric_constant": 19.2, "mean_born_charges_e": {"Al": 3.03, "Hf": 5.07, "O": -2.38, "Ti": 4.94}}, "run_times": ["r²SCAN+rVV10 relaxation, perturbation theory with a field and Allen–Feldman sums in our DFT code (97 atoms): 512 s on 16 vCPUs (AMD EPYC)."]}